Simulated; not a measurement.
{"formula": "La4Ni13C4", "space_group": "Cmmm", "property": "plasma frequency and Fermi velocity", "method": {"name": "r²SCAN", "program": "The DFT code and BoltzTraP2 26.3.1", "known_error": "In our tests on 28 metals, its plasma frequencies missed the measured ones by 13% in the median and were mostly too high, most of all in the magnets Fe and FeSn, at 1.7 and 2.6 times the measured."}, "notes": ["BoltzTraP2 interpolated the bands from 2200 irreducible k-points. The sums over the Fermi surface are at 300 K, without spin–orbit coupling. The plasma frequency is Drude's, unscreened. All electrons are taken to have one mean free path λ, which isn't calculated. Correlations that make electrons heavier are left out."], "values": {"plasma_frequency_eV": 1.87, "rms_fermi_velocity_1e5_m_per_s": 1.89, "resistivity_times_mean_free_path_1e-16_ohm_m2": 30.6, "lowest_plasma_frequency_eV": 1.81, "highest_plasma_frequency_eV": 1.99, "resistivity_times_mean_free_path_along_best_axis_1e-16_ohm_m2": 28.9, "resistivity_times_mean_free_path_along_worst_axis_1e-16_ohm_m2": 32.1}, "structure": {"cell": {"a": 11.93, "b": 12.044, "c": 3.967}, "sites": [["La", "4g", 0.1578, 0, 0], ["La", "4i", 0, 0.3099, 0], ["Ni", "2c", 0.5, 0, 0.5], ["Ni", "4e", 0.25, 0.25, 0], ["Ni", "4g", 0.3804, 0, 0], ["Ni", "8q", 0.1092, 0.1756, 0.5], ["Ni", "8q", 0.18, 0.3902, 0.5], ["C", "4f", 0.25, 0.25, 0.5], ["C", "4j", 0, 0.0563, 0.5]], "relaxed_in": "r²SCAN", "starting_structure": "a calculated one from the Alexandria database"}, "ground_state": {"method": "r²SCAN", "program": "dft", "energy_above_hull_meV_per_atom": 32, "magnetic_order": "none"}, "notes_on_the_results": {"notes": ["The plasma frequency is 1.99 eV along a, 1.82 along b and 1.81 along c, with a root mean square of 1.87. On their own k-mesh, these sums have 0.51 states per eV and atom at the Fermi level.", "The resistivity times λ is 28.9 × 10⁻¹⁶ Ω m² along a, 31.0 along c and 32.1 along b, with a harmonic mean of 30.6."]}, "run_times": {"this_property": ["r²SCAN single point with band energies, 13 runs (21 atoms, 160 k-points): from 15 s (bands at 52 k-points) to 1.9 min (bands at 320 k-points) on 16 vCPUs, summing to 14 min.", "BoltzTraP2, band interpolation and Boltzmann transport, 5 runs (21 atoms): from 3 s (9 bands, 52 irreducible k-points) to 39 s (10 bands, 2,200 irreducible k-points) on 4 vCPUs (Intel Xeon), summing to 64 s.", "Together these used 3.8 vCPU-hours."]}}